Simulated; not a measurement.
{"formula": "ScNbZn4", "space_group": "F-43m", "property": "a calculation that gave no result", "of": {"calculation": "magnetocrystalline anisotropy", "settings": {"functional": "r2SCAN", "self-consistent": false}}, "method": {"name": "magnetocrystalline anisotropy, for the crystal as relaxed in r²SCAN", "program": "dft"}, "notes": ["The remaining notes are on the crystal's structure and ground state.", "r²SCAN can give a metal moments that are too large, or that the real one lacks, and can choose the wrong order."], "structure": {"cell": {"a": 7.234}, "sites": [["Sc", "4a", 0, 0, 0], ["Nb", "4c", 0.25, 0.25, 0.25], ["Zn", "16e", 0.6243, 0.6243, 0.6243]], "relaxed_in": "r²SCAN", "starting_structure": "a calculated one from the Alexandria database"}, "ground_state": {"method": "r²SCAN", "program": "dft", "energy_above_hull_meV_per_atom": 56, "magnetic_order": "ferromagnetic"}, "notes_on_the_results": {"notes": ["No orbital moments are given, since the spins' response to spin–orbit coupling could not be solved. By its cubic symmetry the crystal has no anisotropy of second order."]}, "run_times": {"this_calculation": ["r²SCAN single point with force-theorem magnetic anisotropy, stopped by an error (6 atoms, 432 k-points, spin-polarised): 15 s on 16 vCPUs (AMD EPYC)."]}}